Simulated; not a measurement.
{"formula": "Sr5Pb3F", "space_group": "I4/mcm", "property": "plasma frequency and Fermi velocity", "method": {"name": "r²SCAN", "program": "The DFT code and BoltzTraP2 26.3.1", "known_error": "In our tests on 28 metals, its plasma frequencies missed the measured ones by 13% in the median and were mostly too high, most of all in the magnets Fe and FeSn, at 1.7 and 2.6 times the measured."}, "notes": ["BoltzTraP2 interpolated the bands from 100 irreducible k-points. The sums over the Fermi surface are at 300 K, without spin–orbit coupling. The plasma frequency is Drude's, unscreened. All electrons are taken to have one mean free path λ, which isn't calculated. Correlations that make electrons heavier are left out.", "These are the figures of the magnetic order that is given, and can change much with that order."], "caution": "The crystal's structure or ground state is in some doubt; see the notes after the results.", "values": {"plasma_frequency_eV": 1.19, "rms_fermi_velocity_1e5_m_per_s": 2.11, "resistivity_times_mean_free_path_1e-16_ohm_m2": 80.4, "lowest_plasma_frequency_eV": 0.95, "highest_plasma_frequency_eV": 1.57, "resistivity_times_mean_free_path_along_best_axis_1e-16_ohm_m2": 49.8, "resistivity_times_mean_free_path_along_worst_axis_1e-16_ohm_m2": 116, "spin_polarisation_of_current_percent": -43}, "structure": {"cell": {"a": 8.686, "c": 16.122}, "sites": [["Sr", "4c", 0, 0, 0], ["Sr", "16l", 0.1594, 0.6594, 0.1524], ["Pb", "4a", 0, 0, 0.25], ["Pb", "8h", 0.374, 0.874, 0], ["F", "4b", 0, 0.5, 0.25]], "relaxed_in": "r²SCAN", "starting_structure": "a calculated one from the Materials Project"}, "ground_state": {"method": "r²SCAN", "program": "dft", "energy_above_hull_meV_per_atom": 0, "magnetic_order": "ferromagnetic", "kind_of_order_is_decided_in_this_method": false}, "notes_on_the_results": {"notes": ["The plasma frequency is 0.95 eV in the ab plane and 1.57 along c, with a root mean square of 1.19.", "The resistivity times λ is 116 × 10⁻¹⁶ Ω m² in the ab plane and 49.8 along c, with a harmonic mean of 80.4.", "The mean plasma frequency is 0.64 eV for the majority spin and 1.01 eV for the minority spin, which add in squares. In these sums the two spins have 0.09 and 0.32 states per eV and atom, with root-mean-square velocities of 2.35 and 2.03 × 10⁵ m/s. With one relaxation time, the current's spin polarisation is 43%, in favour of the minority spin.", "The remaining notes are on the crystal's structure and ground state.", "The magnetic order is undecided, since a rougher run with opposed spins, which are slight within the atomic spheres, ended near or below parallel spins and wasn't followed up. DFT often gives a metal weak moments that the real one lacks, so this one's may not be real.", "The moments vanish in a run with spin–orbit coupling, so the magnetic order that is given may exist only without it."]}, "run_times": {"this_property": ["r²SCAN single point with band energies, 5 runs (18 atoms, 147 k-points, spin-polarised): from 32 s (bands at 20 k-points) to 2.3 min (bands at 320 k-points) on 16 vCPUs (AMD EPYC), summing to 7.1 min.", "BoltzTraP2, band interpolation and Boltzmann transport, 3 runs (18 atoms, 12 bands): from 3 s (20 irreducible k-points) to 3 s (100 irreducible k-points) on 4 vCPUs (AMD EPYC), summing to 9 s.", "Together these used 1.9 vCPU-hours."]}}